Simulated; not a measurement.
{"formula": "Li2TaO3", "space_group": "Fddd", "property": "lattice thermal conductivity", "of": {"temperature_K": 300}, "method": {"name": "the phonons' Boltzmann equation with three-phonon, four-phonon and isotope scattering, and wave-like tunnelling between branches, on forces from r²SCAN", "program": "The DFT code, phono3py 4.13 and FourPhonon 1.3, with our own scripts for the force constants", "known_error": "In our tests near 300 K, some in PBEsol, crystals that were too anharmonic for this method or had imaginary modes came out at 0.3 to 4 times the measured value."}, "notes": ["The crystal is taken as perfectly ordered, and any mixing of its elements on one kind of site, as in a solid solution, would usually lower the conductivity, and greatly if their masses differ widely.", "An element's sites are numbered in the order in which the structure lists them.", "Wavevectors q are in the reciprocal axes of the conventional cell.", "The values leave out spin–orbit coupling."], "caution": "Some of these results are doubtful; see the notes after them.", "values": {"conductivity_W_per_m_K": null}, "structure": {"origin_choice": 2, "cell": {"a": 6.141, "b": 8.515, "c": 17.503}, "sites": [["Li", "16g", 0.125, 0.125, 0.0472], ["Li", "16g", 0.125, 0.125, 0.3699], ["Ta", "16g", 0.125, 0.125, 0.5498], ["O", "16e", 0.3645, 0.125, 0.125], ["O", "32h", 0.1239, 0.3551, 0.7125]], "relaxed_in": "r²SCAN", "starting_structure": "a calculated one from the Alexandria database"}, "ground_state": {"method": "r²SCAN", "program": "dft", "energy_above_hull_meV_per_atom": 103, "magnetic_order": "none"}, "notes_on_the_results": {"notes": ["The conductivity isn't settled, since at 300 K the calculated widths of its phonons are on average 11.6% of their frequencies, and we trust this perturbation theory only up to 8%. Without four-phonon scattering, whose calculated rates are unsure once they are so high, the mean width would be 4.9%. The fitted force constants give no imaginary phonon.", "The solution itself came to 1.81 W/(m K), as a mean over directions. That and the figures below may be far off, and count as no values. In our tests, crystals that were too anharmonic mostly came out at 0.4 to 0.9 times their measured conductivities, but CuI at 4 times. The force constants were fitted to the forces in 58 randomly displaced supercells, with Born charges found by perturbation theory with r²SCAN.", "By direction, the solution came to 1.28 W/(m K) along a, 2.08 along b and 2.06 along c.", "The heat capacity is 3.35 MJ/(m³ K). In displacements as large as classical thermal motion's, the cubic forces are 17% of the harmonic ones. The strongest bonds set that figure, which says little of a loosely held atom. Over all the modes, most of which carry little heat, the phonons' widths are on average 11.6% of their frequencies, and would be 4.9% without four-phonon scattering. Four-phonon collisions make 36% of the scattering of those that carry the heat.", "Half of the heat is carried by phonons below 57 cm⁻¹, and nine tenths below 433, in a spectrum that reaches 728. Half is carried by free paths of over 12 nm, in modes that hold 0.32% of the heat capacity. Half is carried by phonons that are faster than 3.2 km/s, and half by those that live longer than 3.8 ps. These medians follow whichever modes still carry the heat, so more scattering can raise them.", "By frequency, in steps of 100 cm⁻¹ from zero, the shares of the heat are 77, 7, 3, 3, 2 and 5%, with 3% above 600. By branch, counted from the lowest at each wavevector, the first 6 carry 16, 36, 20, 4, 2 and 0%, and the other 66 together 21%.", "These are the 8 modes with the largest shares of the heat on this mesh of 300 wavevectors, each with its number of equivalent wavevectors, its frequency, speed and lifetime, and their joint share: branch 3 at q = (0, 0, 1/3), ×2, 39 cm⁻¹, 6.0 km/s, 19 ps, 8.7%; branch 2 at q = (0, 0, 1/3), ×2, 23 cm⁻¹, 3.5 km/s, 40 ps, 6.4%; branch 2 at q = (0, 1/5, 0), ×2, 30 cm⁻¹, 3.7 km/s, 25 ps, 5.9%; branch 2 at q = (1/5, 1/5, 1/3), ×8, 52 cm⁻¹, 3.4 km/s, 6.5 ps, 4.8%; branch 2 at q = (0, 1/5, 1/3), ×4, 35 cm⁻¹, 3.5 km/s, 10 ps, 3.7%; branch 1 at q = (0, 1/5, 0), ×2, 29 cm⁻¹, 3.5 km/s, 16 ps, 3.5%; branch 3 at q = (0, 1/5, 1/3), ×4, 57 cm⁻¹, 5.5 km/s, 3.8 ps, 3.3%; branch 2 at q = (1/5, 1/5, 2/3), ×8, 66 cm⁻¹, 3.2 km/s, 5.6 ps, 2.9%. The modes nearest Γ also stand for the longer waves that the mesh misses, so their shares, and those of the lowest frequencies, depend on the mesh. The four-phonon rates are sampled at random, so the lifetime and share of a mode that is scattered mostly that way can be far off.", "It would be 58% higher without four-phonon scattering, the same with one isotope of each element, and 3% higher by relaxation times. Tunnelling between modes gives 38% of it, or 0.69 W/(m K), which is left out of the shares of the heat above. Our own correction for the longest sound waves, which phono3py's mesh samples poorly, gives 9% of the conductivity. In grains of 100 nm, whose walls scatter every phonon, it is 1.57 W/(m K), or 87% as much. That includes 0.69 W/(m K) of tunnelling, which was calculated again with the walls' scattering added to the modes' widths. Of the heat in those grains, tunnelling aside, half is carried below 64 cm⁻¹ and nine tenths below 513, and the lowest three branches carry 66%. With tunnelling, the conductivity within such a grain is 1.22 W/(m K) along a, 1.82 along b and 1.67 along c. Tunnelling isn't calculated again for the mean values without four-phonon scattering and with one isotope of each element, but is held at 0.69 W/(m K).", "By the fitted force constants, the lowest optical mode at Γ is 89 cm⁻¹, with 74% of its kinetic energy on Ta and 19% on Li (11% on Li1); and the lowest mode of the waves that double the cell, at the zone-boundary point q = (0, 0, 1), is 49 cm⁻¹, moving the atoms mostly along a, with 74% of its kinetic energy on Ta and 19% on O (13% on O2). A mode can be low because its atoms are heavy, so these shares needn't show which atom is held most loosely.", "At 300 K its phonons are strongly damped. Heat then also shifts their frequencies, which is left out, and can change the value by a third or more. This cell is nearly made up of copies of a smaller one, whose branches it folds together, so tunnelling's share isn't settled. In our test, on structures that a learned potential relaxed and with its forces, practically pure MgO, Si and AlN in cells of 16 to 64 atoms got 11 to 25% less conductivity than in their own cells, and up to 22% of it counted as tunnelling, against under 1%.", "A separate calculation of its harmonic spectrum, by frozen waves, found no imaginary mode at its own wavevectors.", "The remaining notes are on the crystal's structure and ground state.", "At its size, the gap in r²SCAN is typically 20 to 40% too narrow, by our tests, and can be under half the real one."]}, "run_times": {"this_property": ["Drawing of randomly displaced supercells: 2 s on 4 vCPUs (Intel Xeon).", "r²SCAN single point, 62 runs: from 5 s (72 atoms, 2×2×2 k-mesh) to 36 s (120 atoms, 2×2×2 k-mesh) on 16 vCPUs, summing to 15 min.", "r²SCAN DFPT permittivity and Born charges with their ground state (24 atoms, 96 k-points, further k-points of its own for the field's response): 31 s on 16 vCPUs (Intel Xeon).", "phono3py and FourPhonon, phonon Boltzmann transport with three-phonon scattering and randomly sampled four-phonon processes, after a fit of force constants to given forces (24 atoms, 300 three-phonon q-points): 5.8 min on 16 vCPUs (AMD EPYC).", "Together these used 5.6 vCPU-hours."]}}